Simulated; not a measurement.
{"formula": "Y5PtSb2", "space_group": "Pnma", "property": "electric field gradients and quadrupole couplings", "method": {"name": "r²SCAN+rVV10", "program": "dft", "known_error": "These runs use the DFT code's usual PAW data, as the ground state did."}, "notes": ["The gradients are for atoms at rest. Vzz is the tensor's principal value of largest size. A coupling is the size of eQVzz/h, for the isotope's tabulated quadrupole moment Q (Stone, IAEA, INDC(NDS)-0833, 2021). A site's number counts its element's sites in the structure's order.", "Spin–orbit coupling is left out, which can move the gradients at and beside Pt and Sb. In our tests it moved some heavy elements' by next to nothing, and Bi's in Bi₂Se₃ by over half.", "We haven't compared a gradient at Pt with measurement, so the known error doesn't cover it.", "The gradients are those of the magnetic state, whose order, uneven filling of the orbitals or slight distortion can give a site a gradient or an asymmetry that the structure's symmetry forbids. Where it makes a site's atoms differ, the largest is given. An NQR line leaves out the hyperfine field of that order, which would split it."], "caution": "Some of these results are doubtful; see the notes after them.", "structure": {"cell": {"a": 12.261, "b": 8.846, "c": 7.988}, "sites": [["Y", "4c", -0.0002, 0.25, 0.0461], ["Y", "4c", 0.2118, 0.25, 0.3319], ["Y", "4c", 0.3053, 0.25, 0.8622], ["Y", "8d", 0.0712, 0.0437, 0.6799], ["Pt", "4c", 0.4883, 0.25, 0.0777], ["Sb", "8d", 0.1732, 0.5072, 0.0606]], "relaxed_in": "r²SCAN+rVV10", "starting_structure": "a calculated one from the Materials Cloud three-dimensional crystals database, as copied in the data set Massive Atomic Diversity"}, "values": {"sites": {"Y1": {"Vzz_1e21_V_per_m2": 2.98, "asymmetry": 0.82}, "Y2": {"Vzz_1e21_V_per_m2": -5.49, "asymmetry": 0.22}, "Y3": {"Vzz_1e21_V_per_m2": -5.17, "asymmetry": 0.44}, "Y4": {"Vzz_1e21_V_per_m2": -6.58, "asymmetry": 0.97}, "Pt": {"Vzz_1e21_V_per_m2": 20.2, "asymmetry": 0.55, "Vzz_axis": "along b"}, "Sb": {"Vzz_1e21_V_per_m2": -5.38, "asymmetry": 0.87, "isotope": "121Sb", "quadrupole_coupling_size_MHz": 70.7, "highest_NQR_line_MHz": 19.1}}}, "ground_state": {"method": "r²SCAN+rVV10", "program": "dft", "energy_above_hull_meV_per_atom": 0, "magnetic_order": "ferromagnetic", "kind_of_order_is_decided_in_this_method": false}, "notes_on_the_results": {"notes": ["By Löwdin's projections in the DFT code, Pt's d orbitals hold 8.89 electrons, and dxy + dx²−y² − (dxz + dyz)/2 − dz² is −0.01, with z along the axis of Vzz. These counts move charge from anions to cations, so they compare only between sites with like neighbours, and to about 0.03 electron. A positive imbalance makes Vzz more positive, but uneven p orbitals, which aren't counted, often outweigh it.", "The gradient at Pt is what is left of large parts that cancel.", "At Y1, Y2, Y3, Y4 and Sb, a coarser mesh of k-points may change the gradient by up to a quarter, or by 0.04 × 10²¹ V/m² where it is small.", "Where the asymmetry is near 1, Vzz's sign and axis say little.", "The remaining notes are on the crystal's structure and ground state.", "The magnetic order is undecided, since no order with opposed spins was tried. DFT often gives a metal weak moments that the real one lacks, so this one's may not be real.", "We don't give the ground state's band gap and the band gap with spin–orbit coupling, which are in doubt."]}, "run_times": {"this_property": ["r²SCAN+rVV10 single point with electric field gradients (32 atoms, 120 k-points, spin-polarised): 7.0 min on 16 vCPUs (Intel Xeon).", "r²SCAN+rVV10 single point with electric field gradients on a coarser k-mesh as a check (32 atoms, 72 k-points, spin-polarised): 4.6 min on 16 vCPUs (Intel Xeon).", "r²SCAN+rVV10 single point (32 atoms, 96 k-points, spin-polarised): 2.5 min on 16 vCPUs (AMD EPYC).", "Together these used 3.8 vCPU-hours."]}}